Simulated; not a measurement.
{"formula": "MgNi6Ga6", "space_group": "Immm", "property": "electric field gradients and quadrupole couplings", "method": {"name": "r²SCAN", "program": "our DFT code", "known_error": "In our tests on 74 crystals, none a known magnet or with a U, 83 quadrupole couplings lay typically 10% from the measured ones, but small ones can be far off, and in four salts with nearly degenerate d orbitals Fe's Mössbauer splittings were mostly 1.6 to 3 times too large."}, "notes": ["The gradients are for atoms at rest. Vzz is the tensor's principal value of largest size. A coupling is the size of eQVzz/h, for the isotope's tabulated quadrupole moment Q (Stone, IAEA, INDC(NDS)-0833, 2021). A site's number counts its element's sites in the structure's order.", "The gradients are those of the magnetic state, whose order, uneven filling of the orbitals or slight distortion can give a site a gradient or an asymmetry that the structure's symmetry forbids. Where it makes a site's atoms differ, the largest is given. An NQR line leaves out the hyperfine field of that order, which would split it."], "caution": "Some of these results are doubtful; see the notes after them.", "structure": {"cell": {"a": 4.944, "b": 8.029, "c": 8.542}, "sites": [["Mg", "2a", 0, 0, 0], ["Ni", "4h", 0, 0.2583, 0.5], ["Ni", "8k", 0.25, 0.25, 0.25], ["Ga", "4g", 0, 0.3339, 0], ["Ga", "4i", 0, 0, 0.3411], ["Ga", "4j", 0.5, 0, 0.1772]], "relaxed_in": "r²SCAN", "starting_structure": "a calculated one from the Alexandria database"}, "values": {"sites": {"Mg": {"Vzz_1e21_V_per_m2": -0.71, "asymmetry": 0.49, "isotope": "25Mg", "quadrupole_coupling_size_MHz": 3.4, "highest_NQR_line_MHz": 0.979}, "Ni1": {"Vzz_1e21_V_per_m2": -2.76, "asymmetry": 0.8, "isotope": "61Ni", "quadrupole_coupling_size_MHz": 10.8, "highest_NQR_line_MHz": 5.95}, "Ni2": {"Vzz_1e21_V_per_m2": -2.67, "asymmetry": 0.62, "isotope": "61Ni", "quadrupole_coupling_size_MHz": 10.4, "highest_NQR_line_MHz": 5.55}, "Ga1": {"Vzz_1e21_V_per_m2": 1.96, "asymmetry": 0.66, "Vzz_axis": "along b (along its bonds to Ga and Mg)", "isotope": "69Ga", "quadrupole_coupling_size_MHz": 8.09, "highest_NQR_line_MHz": 4.33}, "Ga2": {"Vzz_1e21_V_per_m2": -10.8, "asymmetry": 0.39, "Vzz_axis": "along b", "isotope": "69Ga", "quadrupole_coupling_size_MHz": 44.6, "highest_NQR_line_MHz": 22.8}, "Ga3": {"Vzz_1e21_V_per_m2": -11.2, "asymmetry": 0.44, "Vzz_axis": "along b", "isotope": "69Ga", "quadrupole_coupling_size_MHz": 46.4, "highest_NQR_line_MHz": 24.0}}}, "ground_state": {"method": "r²SCAN", "program": "our DFT code", "energy_above_hull_meV_per_atom": 37, "magnetic_order": "ferromagnetic", "kind_of_order_is_decided_in_this_method": false}, "notes_on_the_results": {"notes": ["By Löwdin's projections, Ga1's p orbital along the axis of Vzz holds 0.81 electrons, and the two across it 0.80 each on average; Ga2's p orbital along the axis of Vzz holds 0.96 electrons, and the two across it 0.72 each on average; Ga3's p orbital along the axis of Vzz holds 1.00 electrons, and the two across it 0.79 each on average. These counts move charge from anions to cations, so they compare only between sites with like neighbours, and to about 0.03 electron. In our tests such counts followed large changes of a gradient, but not always those of about 10%.", "The gradient at Ni1 and Ni2 is less sure than the known error says. In our repeats of gradients over 0.3 × 10²¹ V/m² that passed our other checks, our DFT code's and VASP's sizes differed by over a quarter at 17 of 48 sites of Ni and 12 of 44 of Ir, against 4% of all others.", "At Mg, Ni1 and Ni2, a coarser mesh of k-points may change the gradient by up to a quarter, or by 0.04 × 10²¹ V/m² where it is small.", "Where the asymmetry is near 1, Vzz's sign and axis say little.", "The remaining notes are on the crystal's structure and ground state.", "The magnetic order is undecided, since the lowest states are too close to rank with confidence. DFT often gives a metal weak moments that the real one lacks, so this one's may not be real."]}, "run_times": {"this_property": ["Our DFT code, r²SCAN single point with electric field gradients, 2 runs (13 atoms, spin-polarised): 46 s (540 k-points) and 1.9 min (1,215 k-points) on 16 vCPUs (AMD EPYC).", "Our DFT code, r²SCAN single point (13 atoms, 540 k-points, spin-polarised): 54 s on 16 vCPUs (AMD EPYC).", "Together these used 56 vCPU-minutes."]}}